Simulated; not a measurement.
{"formula": "C9H7NO", "space_group": "P2_1/c", "property": "relaxed structure and formation energy", "method": {"name": "r²SCAN+rVV10", "program": "dft", "known_error": "On molecular and organic crystals with hydrogen in our tests, none with a Hubbard U, it put 14 formation energies 0.1 eV per atom below their measured enthalpies, and made volumes 5% too small, on average. Its competing phases and elements may have used any of our builds. Put on one zero, their energies agreed within 0.13 meV per atom in nine of ten, but about one magnetic run in fifty ended in another state."}, "notes": ["The hull is built from a list of measured and predicted phases of these elements, in the same method. Most of those were relaxed by a learned potential and then loosely by DFT, which in a few left the potential's cell as it was.", "The formation energy leaves out zero-point energy, which matters with so much hydrogen.", "The cohesive energy is relative to free atoms, and not to free molecules.", "An organic compound can lie far above the hull and still keep, since its bonds change only over high barriers.", "The groups are judged by their atoms' distances, and leave out bonds to metals.", "A label such as C1 counts that element's sites, in the structure's order.", "The formation energy is relative to graphite, H₂ molecules, O₂ molecules and N₂ molecules.", "Our list of phases has no other structure of this formula, so none was compared.", "In a crystal of molecules, the gap in r²SCAN+rVV10 was typically 35 to 45% narrower than by G₀W₀ in our tests."], "values": {"formation_energy_eV_per_atom": -0.051, "energy_above_hull_meV_per_atom": 247, "cohesive_energy_eV_per_atom": 5.24, "band_gap_eV": 3.0, "gap_is_direct": true, "least_direct_gap_eV": 3.0, "density_g_per_cm3": 1.39, "volume_Å3_per_atom": 9.65, "magnetic_order": "none", "covalent_groups_of_non_metals_per_formula_unit": {"C9H7NO": 1}, "dimensions_of_bonding": 0, "is_polar": false, "nearest_neighbours_Å": {"H–O": 1.0, "C–H": 1.08, "C–N": 1.16, "C–C": 1.36}, "neighbours": {"C1, C2, C4, C5 and C7": "1 H at 1.08 to 1.09 Å and 2 C at 1.39 to 1.40 Å (C–C–C 119 to 121°)", "C3 and C6": "3 C at 1.36 to 1.47 Å", "C8": "1 N at 1.16 Å and 1 C at 1.41 Å (N–C–C 179°)", "C9": "1 H at 1.09 Å, 1 O at 1.32 Å and 1 C at 1.36 Å (O–C–C 122°)", "H1, H2, H3, H4, H5 and H6": "1 C at 1.08 to 1.09 Å", "H7": "1 O at 1.00 Å, facing 1 N at 1.65 Å (O–H···N 175°)", "O": "1 H at 1.00 Å and 1 C at 1.32 Å", "N": "1 C at 1.16 Å"}, "lowest_mixture_of_other_formulas": [{"formula": "C", "share_of_atoms": 0.472}, {"formula": "NH3·H2O", "space_group": "Pbca", "share_of_atoms": 0.389, "formation_energy_eV_per_atom": -0.675}, {"formula": "CH4", "space_group": "I-43m", "share_of_atoms": 0.139, "formation_energy_eV_per_atom": -0.258, "structure_is_from": "the Materials Project"}], "energy_above_that_mixture_meV_per_atom": 247}, "structure": {"cell": {"a": 8.401, "b": 11.398, "c": 7.892, "beta": 113.15}, "sites": [["C", "4e", 0.0006, 0.0357, 0.2429], ["C", "4e", 0.0437, 0.7161, 0.1232], ["C", "4e", 0.0638, 0.1215, 0.3804], ["C", "4e", 0.1662, 0.5434, 0.3913], ["C", "4e", 0.2099, 0.7242, 0.2594], ["C", "4e", 0.239, 0.1137, 0.5255], ["C", "4e", 0.2724, 0.6378, 0.3938], ["C", "4e", 0.3151, 0.2158, 0.6247], ["C", "4e", 0.334, 0.0132, 0.5744], ["H", "4e", -0.0019, 0.7171, 0.5167], ["H", "4e", 0.0819, 0.5374, 0.7398], ["H", "4e", 0.2128, 0.0247, 0.9949], ["H", "4e", 0.292, 0.7028, 0.7575], ["H", "4e", 0.2794, 0.5703, 0.012], ["H", "4e", 0.4023, 0.6434, 0.4993], ["H", "4e", 0.4612, 0.0692, 0.2718], ["O", "4e", 0.4937, 0.013, 0.6997], ["N", "4e", 0.3768, 0.2005, 0.2077]], "relaxed_in": "r²SCAN+rVV10", "before_relaxation": {"source": "a measured one from the Crystallography Open Database", "space_group": "P2_1/c", "cell": {"a": 8.648, "b": 11.561, "c": 8.189, "beta": 114.43}, "sites": [["C", "4e", 0.0041, 0.0397, 0.2481], ["C", "4e", 0.0405, 0.7143, 0.1216], ["C", "4e", 0.0662, 0.1231, 0.3826], ["C", "4e", 0.1593, 0.5472, 0.384], ["C", "4e", 0.2037, 0.7221, 0.2557], ["C", "4e", 0.2404, 0.1156, 0.5266], ["C", "4e", 0.2635, 0.6383, 0.3868], ["C", "4e", 0.3158, 0.2188, 0.6224], ["C", "4e", 0.3324, 0.0187, 0.5758], ["H", "4e", 0.0013, 0.7284, 0.5322], ["H", "4e", 0.0741, 0.5223, 0.7472], ["H", "4e", 0.1998, 0.0103, 0.9729], ["H", "4e", 0.2737, 0.7154, 0.757], ["H", "4e", 0.3009, 0.5612, 0.0275], ["H", "4e", 0.3743, 0.6432, 0.4773], ["H", "4e", 0.468, 0.066, 0.277], ["O", "4e", 0.491, 0.0181, 0.701], ["N", "4e", 0.3751, 0.1984, 0.1995]]}}, "measured": ["Measured at 220 K: a = 8.648 Å, b = 11.561 Å, c = 8.189 Å and β = 114.43° (Clelland et al., Acta Crystallographica C, 1997; COD 2006187). The relaxed volume is 6.8% smaller. In the measured cell, the relaxed fractional coordinates put every atom but H within 0.08 Å of its measured place, and every H within 0.24 Å. A measured place of H is often rough, above all where it was found with X-rays, which hardly see H and put it too near the atom that it is bonded to."], "notes_on_the_results": {"notes": ["DFT reaches this structure both by itself and after a learned potential has taken the relaxation's first steps. No distortion of lower symmetry was looked for, except any that an order of spins or orbitals brings, so the crystal may be unstable against one.", "Its volume ends 7% smaller than in the measured structure from which it began. The calculation leaves out thermal and zero-point expansion.", "The strongest bonds, judged by their lengths, form separate C₉H₇ON groups, and the shortest contact between those is H–N at 1.65 Å. Between atoms other than H it is O–N at 2.65 Å.", "No moments survive from a start with parallel spins.", "The band gap is direct, at a point near k = (0.07, 0, −0.27). The conduction bands are as low at a point near k = (0, 0.39, 0), to within 0.01 eV. Here k is in the reciprocal axes of the conventional cell."]}, "run_times": {"relaxation_and_ground_state": ["The learned potential PET-MAD, first guess at the structure, which DFT may not use (72 atoms): 40 s on 4 vCPUs (AMD EPYC).", "r²SCAN+rVV10 single point, 2 runs (72 atoms, 16 k-points, spin-polarised): 21 to 29 s each on 16 vCPUs (Intel Xeon).", "r²SCAN+rVV10 relaxation, 5 runs (72 atoms): from 19 s (12 k-points, 6 steps) to 52 s (16 k-points, 14 steps) on 16 vCPUs (Intel Xeon), summing to 2.6 min.", "r²SCAN+rVV10 single point with band energies, 3 runs (72 atoms, 20 k-points): from 16 s (bands at 10 k-points) to 37 s (bands at 69 k-points) on 16 vCPUs (Intel Xeon), summing to 88 s.", "Together these used 81 vCPU-minutes."]}}